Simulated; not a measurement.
{"formula": "La8RuAu2C", "space_group": "P-1", "property": "plasma frequency and Fermi velocity", "method": {"name": "r²SCAN", "program": "The DFT code and BoltzTraP2 26.3.1", "known_error": "In our tests on 28 metals, its plasma frequencies missed the measured ones by 13% in the median and were mostly too high, most of all in the magnets Fe and FeSn, at 1.7 and 2.6 times the measured."}, "notes": ["BoltzTraP2 interpolated the bands from 2224 irreducible k-points. The sums over the Fermi surface are at 300 K, without spin–orbit coupling. The plasma frequency is Drude's, unscreened. All electrons are taken to have one mean free path λ, which isn't calculated. Correlations that make electrons heavier are left out.", "These are the figures of the magnetic order that is given, and can change much with that order."], "caution": "The crystal's structure or ground state is in some doubt; see the notes after the results.", "structure": {"cell": {"a": 6.886, "b": 7.378, "c": 7.792, "alpha": 105.04, "beta": 106.42, "gamma": 92.48}, "sites": [["La", "2i", 0.1844, 0.6924, 0.4685], ["La", "2i", 0.193, 0.6616, 0.9625], ["La", "2i", 0.2511, 0.1601, 0.3605], ["La", "2i", 0.2529, 0.1521, 0.8382], ["Ru", "1a", 0, 0, 0], ["Au", "2i", 0.4958, 0.4993, 0.7403], ["C", "1b", 0, 0, 0.5]], "relaxed_in": "r²SCAN", "starting_structure": "a calculated one from the Alexandria database"}, "values": {"plasma_frequency_eV": 1.81, "rms_fermi_velocity_1e5_m_per_s": 2.17, "resistivity_times_mean_free_path_1e-16_ohm_m2": 35.1, "lowest_plasma_frequency_eV": 1.63, "highest_plasma_frequency_eV": 2.0, "resistivity_times_mean_free_path_along_best_axis_1e-16_ohm_m2": 29.3, "resistivity_times_mean_free_path_along_worst_axis_1e-16_ohm_m2": 41.8, "spin_polarisation_of_current_percent": -8}, "ground_state": {"method": "r²SCAN", "program": "dft", "energy_above_hull_meV_per_atom": 73, "magnetic_order": "ferromagnetic"}, "notes_on_the_results": {"notes": ["The plasma frequency is 2.00 eV at 6° from c, 1.78 at 20° from b and 1.63 at 18° from the normal to the bc plane, with a root mean square of 1.81.", "The resistivity times λ is 29.3 × 10⁻¹⁶ Ω m² at 9° from c, 36.3 at 20° from [1−10] and 41.8 at 22° from the normal to the bc plane, with a harmonic mean of 35.1.", "The mean plasma frequency is 1.23 eV for the majority spin and 1.33 eV for the minority spin, which add in squares. In these sums the two spins have 0.44 and 0.37 states per eV and atom, with root-mean-square velocities of 2.01 and 2.35 × 10⁵ m/s. With one relaxation time, the current's spin polarisation is 8%, in favour of the minority spin.", "The remaining notes are on the crystal's structure and ground state.", "DFT often gives a metal weak moments that the real one lacks, so this one's may not be real."]}, "run_times": {"this_property": ["r²SCAN single point with band energies, 11 runs (12 atoms, 245 k-points, spin-polarised): from 1.8 min (bands at 424 k-points) to 5.0 min (bands at 556 k-points) on 16 vCPUs, summing to 29 min.", "BoltzTraP2, band interpolation and Boltzmann transport, 4 runs (12 atoms): from 4 s (18 bands, 316 irreducible k-points) to 38 s (18 bands, 2,224 irreducible k-points) on 4 vCPUs (AMD EPYC), summing to 53 s.", "Together these used 7.8 vCPU-hours."]}}